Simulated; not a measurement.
{"formula": "Er5Si3C", "space_group": "P6_3/mcm", "property": "optical response and colour of a metal", "method": {"name": "r²SCAN", "program": "our DFT code", "known_error": "In our tests on 21 metals, its reflectance near 633 nm missed the measured one by 4 percentage points in the median, but by 19 to 28 in copper, TiN and AuAl₂, and in an earlier test by 38 in VN."}, "notes": ["The spectrum is that of independent particles, without local fields or spin–orbit coupling. The free electrons' damping isn't calculated, but taken as 0.1 eV. The transitions between bands are smeared by 0.1 eV, and their lifetimes, which would smooth peaks and dips, are left out.", "A reflectance is a flat surface's at normal incidence, and the colour is that of its mirror reflection in daylight. They and ε are means over polarisations. The film is free-standing and has that mean ε, and the sunlight is AM1.5G. The sphere is far smaller than the wavelength, and a value for a range is a mean over photon energy. The dip is the lowest clear local minimum from 390 to 750 nm, and its place is only rough.", "The 4f electrons of Er are held in the core, so every transition from or to them is missing.", "The lowest plasmon is taken as the first energy at which ε₁ rises through zero with an ε₂ under 2, or under 5 if that zero is sharp. The strongest peak of energy loss can lie far higher. Over 8 eV ε₁ often grazes zero, so the plasmon can be many eV wide, and another zero could have counted. Its energy hasn't been tested against measurement.", "The remaining notes are on the crystal's structure and ground state.", "Er is calculated as trivalent, with its 4f electrons held in the core, so their moment and levels are left out. Its PAW file is pslibrary's, regenerated with an added f projector that was set by agreement with VASP."], "structure": {"cell": {"a": 8.328, "c": 6.358}, "sites": [["Er", "4d", "1/3", "2/3", 0], ["Er", "6g", 0.2214, 0, 0.25], ["Si", "6g", 0.5892, 0, 0.25], ["C", "2b", 0, 0, 0]], "relaxed_in": "r²SCAN", "starting_structure": "a calculated one from the Materials Project"}, "values": {"unscreened_plasma_energy_of_free_electrons_eV": 2.1, "least_unscreened_plasma_energy_over_polarisations_eV": 1.29, "polarisation_of_plasmon_and_onset": "along c", "lowest_plasmon_eV": 15.3, "interband_onset_eV": null, "reflectance_percent": {"450 nm": 43, "550 nm": 45, "633 nm": 42, "650 nm": 41}, "permittivity_at_633_nm": {"ε1": 6.6, "ε2": 13}, "dip_in_reflectance": {"wavelength_nm": 660, "reflectance_percent": 41}, "interband_ε2": {"0.5 eV": 29, "0.75 eV": 17, "1 eV": 25, "1.25 eV": 27, "1.5 eV": 16, "2 eV": 14, "3 eV": 13, "5 eV": 8.0}, "colour_CIELAB": {"L*": 73, "a*": -6, "b*": 0, "C*": 6}, "sunlight_absorbed_by_an_opaque_piece_percent": 52, "daylight_through_a_10_nm_film_percent": 28, "width_of_hyperbolic_range_eV": 0.0, "absorption_of_a_small_sphere_in_water_um2_per_um3": {"400 to 700 nm": 15, "700 to 1350 nm": 6.4}, "mean_interband_ε2_from_800_to_2500_nm": 22}, "ground_state": {"method": "r²SCAN", "program": "our DFT code", "energy_above_hull_meV_per_atom": 37, "magnetic_order_without_4f_moments": "none"}, "notes_on_the_results": {"notes": ["The free electrons' plasma energy is 2.10 eV (1.3 across c and 3.1 along c). The plasmon is given for light polarised along c, where the crystal conducts best. That polarisation's ε₁ first rises through zero at 0.79 eV, but with an ε₂ of 15 that is too damped to count as a plasmon. The lowest zero that is sharp, or has little loss, is the plasmon at 15.30 eV.", "Up to 8 eV, the mean ε₂ of the transitions between bands has local peaks of 31 at 1.2 eV and 18 at 2.4 eV. For light polarised along c, the ε₂ of the transitions between bands is already over 1 at 0.3 eV, the lowest energy that is looked at, so no onset is given. A clear window, in which it stays under 1 just above the plasmon, is looked for only where the plasmon lies under 5 eV.", "At 633 nm, depending on the polarisation, it reflects 39% across c and 46% along c, a contrast of 7 points.", "The absorption of a small sphere of it in water has no strong, clear peak between 0.5 and 5 eV, but rises to 47 μm² per μm³ by 5 eV. The sphere's plasmon needs ε₁ near −3.5 and a small ε₂.", "From 4.65 eV to 5.60 eV, ε₁ is negative for one polarisation and positive for another, and that is the widest of several such stretches. But to count as hyperbolic it has to be larger in size than ε₂ in both, and no such range is 0.05 eV wide. Within that stretch it comes nearest at 4.84 eV, where ε is 2.6 + 7.1i across c and −1.6 + 8.2i along c."]}, "run_times": {"this_property": ["Our DFT code, r²SCAN single point with independent-particle optics (18 atoms, 189 k-points, 159 empty bands): 52 min on 4 vCPUs (AMD EPYC)."]}}